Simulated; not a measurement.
{"title": "Selective deposition: binding and first reactions of H₂ [hydrogen] on bare Rh(111)", "notation": "A star marks what is bound to the surface.", "series": [{"series": "Selective deposition: H₂ [hydrogen] on each surface", "what_changes": "the surface"}, {"series": "Selective deposition: each co-reactant on bare Rh(111)", "what_changes": "the co-reactant"}], "method": {"slab": "The slab was cut from the bulk crystal, with 4 atomic layers. The lowest 2 are held at the bulk's places. For this record DFT relaxed all but the 32 held atoms of the slab's 64 (Rh₆₄), in a periodic cell of 10.71 by 10.71 Å at 120° (0.99 nm²) that is 22.5 Å high.", "dft": "Plane-wave PAW DFT, with a cutoff of 510 eV (around which the plane waves fade out), a 3×3 mesh of k-points centred on Γ, Gaussian smearing of 0.2 eV and a dipole correction. Each gas is one molecule in a box, at the same cutoff. Structures were converged on r²SCAN+rVV10's own forces, to 0.03 eV/Å unless a doubt says otherwise, by our optimiser, in which a learned potential only chooses the next point. Each energy is then a single point with a search for lower electronic states, magnetic ones included. That search keeps the slab's magnetic order. The values in optB88-vdW, rev-vdW-DF2 and RPBE are such single points on r²SCAN+rVV10's structures, and not those methods' own minima or saddles. RPBE has no dispersion term, so can put a state that dispersion binds, as it does a large adsorbed molecule, far too high.", "search_for_poses": "Poses of the whole molecule were proposed by the learned potential PET-MAD-S 1.6.0 and another learned potential, from 208 starts and by brief heating. DFT relaxed 6 of the lowest. The bound state is the lowest that stayed whole, of those and of the reactions' own starts, and a lower one may exist.", "search_for_reactions": "The sorts of reaction were chosen by rule, from the molecule's groups and the face's sites. Each was searched with the potential PET-MAD (PET-MAD-S 1.6, learned from r²SCAN without spin), with D3(BJ) added, from many docked starts at a few sites of each kind and from the lowest poses, by climbing from half-made bonds and by driving them. DFT followed the likeliest paths of the likeliest sorts, going by their tops and by how firmly their products are held. A product is its own path's, and a lower one may lie at another site. No barrier was searched for between the gas, the bound state and a path's own start. A lower path, or another reaction altogether, may exist.", "states": "All of these are r²SCAN+rVV10's, unless a key names another method. An atom's number is its place in the cell, and a bonded neighbour is any atom within about 1.3 times the sum of the covalent radii, which at a saddle can be a mere contact. Energies count from the surface before the step, with any arriving gas far away. An imaginary wavenumber is from DFT's curvature along a direction that the optimiser's model gave, so its size is a lower limit. Atoms' moments are Hirshfeld's. Where a molecule has no bound empty level, its LUMO is a state of its box. A d band's centre is taken from 10 eV below the Fermi level to 5 eV above. The dipole is the whole cell's, and is positive where its positive end is on top. Positions are those of the molecule and the atoms that hold it, with the vacuum along +z."}, "known_errors": ["This method's transition states missed our check against measurements: r²SCAN+rVV10 put 18 of 19, mostly of small molecules on silicon and metals, lower against the gas than experiments do, and was off by 0.38 eV on average (76% of their mean size, or 3.7 decades in a rate at 250 °C), and rev-vdW-DF2 by 0.30 eV (59%). A second check judged r²SCAN+rVV10's mean errors by pass marks that we fixed beforehand. Its measurements are mostly of small molecules, and its desorptions mostly of weakly bound ones, near 200 K. The 55 free-energy barriers to desorption from metals were 22% off, mostly too high, which passes, but is no better than guessing one value for all (rev-vdW-DF2 was 30% off, mostly too low, and misses). Without Au and Ag r²SCAN+rVV10's error is 32%, which would miss. The 31 on bare oxides and graphite were 18% off, which passes (rev-vdW-DF2 was 29% off, and misses). The 20 prefactors of desorption were 1.5 decades off, mostly too high, which only just passes, but is no better than guessing one value for all. The 16 free-energy barriers to a first reaction on metals were 26% off, mostly too low, which misses (rev-vdW-DF2 was 26% off, mostly too low, and misses). The 14 free-energy barriers to a layer's decomposition on metals were 51% off, mostly too high, which misses, and is no better than guessing one value for all (rev-vdW-DF2 was 50% off, and misses). The worst was four times too high, in a perfect layer that left its fragments no free site, and 3 more layers gave no value. The 10 chances that a precursor reacts at a collision were 4.2 decades off, too high in 8, which misses, and is no better than guessing one value for all (rev-vdW-DF2 was 4.0 decades off, too high in 8, and misses). About half of those references are our estimates from the dose that saturates a face, whereas the calculation is for its best site. The 12 chances that H₂ or CH₄ reacts at a collision with a metal were 1.6 decades off, too high in 12, which passes (rev-vdW-DF2 was 1.0 decades off, too high in 10, and passes). The 43 full layers' densities were 27% off, which misses. On metals the outcome was right for 42 of 43 molecules that react on heating, and 18 of 27 that leave whole, which misses. Another 5 of its slowest cases hadn't ended. No rate was checked for a precursor of Mo, Ru or Hf, on a native oxide, or for any precursor on a layer.", "In r²SCAN+rVV10, 39 bound states moved by 0.02 eV on average (1% of the binding), and by 0.2 eV at most. The tops of 34 fastest reactions moved by 0.11 eV (11% of the barrier): four were lower by 0.1 to 0.5 eV, and three were higher, the worst by 0.8 and 1.2 eV. Once a slower reaction's top fell by 0.5 eV, which made it the fastest. Both searches share their potentials and their rules for sites, so they can miss the same path.", "Outside the rates, energies are electronic ones, extrapolated to no smearing, with no zero-point, thermal or entropy terms and no spin–orbit coupling. They hold for this slab and coverage, and the slab's size wasn't varied for this case.", "The face is one ideal slab, without steps, defects or impurities other than any that its description names, and it carries one such molecule in each cell.", "These are calculated steps on ideal slabs, and no forecast of whether or where a film grows, even where the methods agree. A rule that we built on such steps called 22 of 50 published cases of selective deposition rightly (44%), where always saying “no selectivity” gets 25."], "doubts": ["Some of these results are doubtful; see the notes after them."], "binding": {"value": {"quantity": "adsorption energy, which is negative where it binds. With its sign turned it's the barrier to desorption, if none lies in the way of adsorption", "eV": {"r²SCAN+rVV10": -0.64, "optB88-vdW": -0.37, "rev-vdW-DF2": -0.45, "RPBE": -0.21}, "agreement": "The slab's 3 methods with dispersion agree on the sign, and span 0.27 eV, or 42% of r²SCAN+rVV10's value. RPBE, without dispersion, has the same sign as r²SCAN+rVV10."}, "relaxed_poses_above_the_lowest_in_r²SCAN+rVV10_eV": "0.00 (it reacted), 0.34, 0.34, 0.34, 0.34, 0.34. These are the relaxations' own energies, before any search for a lower magnetic state.", "held_by": "2 bonds between its H and the face's Rh", "shortest_distances_Å": {"its H to the face's Rh": 1.63}, "its_most_stretched_bond": "H–H, by 31%", "states": {"the surface alone": {"bonded_neighbours_Å": {"Rh52": "9 Rh at 2.66 to 2.68"}, "bader_charges_e": {"Rh52": -0.05}, "moments_muB": {"cell": 0.5, "Rh52": -0.46}, "work_function_eV": 5.22, "d_band_centres_from_the_fermi_level_eV": {"Rh52": -1.95}, "cell's_moment_by_method_muB": {"r²SCAN+rVV10": 0.5, "rev-vdW-DF2": 0.0, "optB88-vdW": 0.0, "RPBE": 0.0}, "dipole_e_Å": 0.01}, "the free molecule": {"bonded_neighbours_Å": {"H65": "H66 0.74", "H66": "H65 0.74"}, "bader_charges_e": {"H65": 0.0, "H66": 0.0}, "homo_lumo_gap_eV": {"r²SCAN+rVV10": 10.91}}, "the bound molecule": {"bonded_neighbours_Å": {"Rh52": "H65 1.63, H66 1.64, 9 Rh at 2.70 to 2.77", "H65": "H66 0.97, Rh52 1.63", "H66": "H65 0.97, Rh52 1.64"}, "bader_charges_e": {"Rh52": -0.03, "H65": 0.01, "H66": 0.01, "sum over the atoms from the gas": 0.01}, "moments_muB": {"cell": 0.66, "Rh52": -0.12, "H65": 0.0, "H66": 0.0}, "work_function_eV": 5.03, "dipole_e_Å": 0.11}}, "vibrations": {"method": "r²SCAN+rVV10, harmonic, with imaginary wavenumbers written as negative", "moving_atoms": "H2", "zero_point_energy_less_the_reactants_eV": 0.06, "wavenumbers_per_cm": [2179, 1919, 716, 333, 273, 52]}, "positions_Å": "Rh52 1.33 3.87 12.65; H65 1.07 3.45 14.21; H66 1.61 4.26 14.22"}, "notes_on_the_binding": ["In optB88-vdW the atoms' moments differ much from r²SCAN+rVV10's in the surface alone and the bound molecule.", "In rev-vdW-DF2 the atoms' moments differ much from r²SCAN+rVV10's in the surface alone and the bound molecule.", "In RPBE the atoms' moments differ much from r²SCAN+rVV10's in the surface alone and the bound molecule."], "reactions": [{"sort": "scission of its H–H bond", "equation": "H₂ → H* + H*", "reacting_bonds": {"where_the_path's_search_began": "over one Rh atom", "bonds_to_break": ["H66–H65"], "pairs_that_the_search_drew_together": ["H65–Rh55", "H66–Rh55"]}, "outcome": "No barrier was found along this path. DFT followed it downhill to the reacted state. It starts 0.64 eV below the reactants apart, with the gas's nearest atom 1.6 Å from one of the surface's. That took a rough scan of the bonds' lengths out of a shallow minimum, which rose by no more than 0.01 eV.", "values": [{"quantity": "reaction energy with all the products on the surface, from the reactants apart", "eV": {"r²SCAN+rVV10": -1.24, "optB88-vdW": -0.87, "rev-vdW-DF2": -1.01, "RPBE": -0.69}, "agreement": "The slab's 3 methods with dispersion agree on the sign, and span 0.37 eV, or 30% of r²SCAN+rVV10's value. RPBE, without dispersion, has the same sign as r²SCAN+rVV10."}], "notes": ["In optB88-vdW the atoms' moments differ much from r²SCAN+rVV10's in the surface before the step, the path's start and the path's end.", "In rev-vdW-DF2 the atoms' moments differ much from r²SCAN+rVV10's in the surface before the step, the path's start and the path's end.", "In RPBE the atoms' moments differ much from r²SCAN+rVV10's in the surface before the step, the path's start and the path's end."], "states": [{"state": "the path's start", "is": "a minimum", "energy_eV": -0.64, "lengths_Å": {"H66–H65": 0.98, "H65–Rh55": 1.63, "H66–Rh55": 1.63}, "bonded_neighbours_Å": {"Rh55": "H66 1.63, H65 1.63, 9 Rh at 2.70 to 2.77", "H65": "H66 0.98, Rh55 1.63", "H66": "H65 0.98, Rh55 1.63"}, "bader_charges_e": {"Rh55": -0.03, "H65": 0.01, "H66": 0.01, "sum over the atoms from the gas": 0.01}, "moments_muB": {"cell": 0.66, "Rh55": -0.12, "H65": 0.0, "H66": 0.0}, "work_function_eV": 5.03, "dipole_e_Å": 0.11}, {"state": "the path's end", "is": "a minimum", "energy_eV": -1.24, "lengths_Å": {"H66–H65": 2.73, "H65–Rh55": 1.84, "H66–Rh55": 1.84}, "bonded_neighbours_Å": {"Rh55": "H66 1.84, H65 1.84, 9 Rh at 2.67 to 2.74", "H65": "Rh54 1.84, Rh55 1.84, Rh59 1.86", "H66": "Rh56 1.83, Rh55 1.84, Rh60 1.86"}, "bader_charges_e": {"Rh55": 0.07, "H65": -0.19, "H66": -0.19, "sum over the atoms from the gas": -0.37}, "moments_muB": {"cell": 0.24, "Rh55": -0.35, "H65": 0.0, "H66": 0.0}, "work_function_eV": 5.26, "dipole_e_Å": -0.01, "other_bonds_since_the_reactants": "Rh54–H65, Rh56–H66, Rh59–H65 and Rh60–H66 formed"}], "positions_Å": {"the path's end": "Rh54 6.70 -0.81 12.52; Rh55 5.33 1.53 12.55; Rh56 3.99 3.89 12.52; Rh59 8.07 1.55 12.53; Rh60 6.72 3.90 12.53; H65 6.70 0.75 13.49; H66 5.34 3.11 13.49"}}], "rates": {"about": "Rates are by transition-state theory, from each named method's energies on r²SCAN+rVV10's structures, with a value for each temperature. The spread is the range of the methods' logarithms. rev-vdW-DF2 and optB88-vdW are close kin, so their agreement shows little. Gases are ideal, with their translation, rigid rotation, symmetry number and spin. Calculated vibrations are r²SCAN+rVV10's harmonic ones, of the whole molecule and of the surface's light atoms that it engages. A small imaginary one counts as real, and any under 50 cm⁻¹ is raised to that. Every site is taken to cover 0.2 nm², to match the calculated one, to ignore its neighbours and to trap each molecule that strikes it while it's empty. Desorption follows from that by detailed balance. “At once” marks a constant over kT/h, about 10¹³ s⁻¹, where this theory fails and no spread is given. A reaction's rate is how fast an unreacted site is converted for good, if that were its only reaction. A product can fall back until its by-product leaves, or until a further step uses it up, which is assumed to take a second. Only the time that a site spends unreacted is counted, so a rate can exceed that step's. A reaction with no barrier, whose product lies below the bound molecule, is taken straight from the gas, with no wait as that molecule, so its rate is an upper limit. An H atom that splits off an arriving molecule on a metal is assumed not to return. The rate includes the wait for a molecule, so it can't exceed the collisions, and methods that all reach that limit may still differ on the barrier. Tunnelling, other conformers and a weakly bound molecule's free gliding are left out, so the spread isn't the whole error. These are single steps on an ideal face, and not rates of growth.", "celsius": [150, 250, 350, 450], "gas_pressure_Pa": 10, "log10_collisions_with_a_site_per_second": [5.3, 5.2, 5.2, 5.1], "the_whole_molecule": {"vibrations": "calculated", "entropy_of_adsorption_J_per_mol_K_at_250_C_and_1_bar": -98, "desorption": {"log10_prefactor_per_second_at_250_C": 14.1, "arrhenius_activation_energy_eV_at_250_C": {"r²SCAN+rVV10": 0.6, "rev-vdW-DF2": 0.41, "optB88-vdW": 0.32}, "log10_rate_constant_per_second": {"r²SCAN+rVV10": [7.0, 8.4, 9.3, 9.9], "rev-vdW-DF2": [9.2, 10.2, 10.8, 11.2], "optB88-vdW": [10.2, 11.0, 11.5, 11.8], "spread": [3.2, 2.6, 2.2, 1.9]}}, "log10_share_of_sites_taken_if_it_did_not_react": {"r²SCAN+rVV10": [-1.7, -3.1, -4.1, -4.8], "rev-vdW-DF2": [-4.0, -5.0, -5.6, -6.1], "optB88-vdW": [-5.0, -5.8, -6.3, -6.7], "spread": [3.3, 2.7, 2.2, 1.9]}}, "reactions": [{"equation": "H₂ → H* + H*", "note": "No barrier was found on the path to its product. By r²SCAN+rVV10 at 150 °C its H could return within a second, so its rate holds only if that H is carried off.", "vibrations": "calculated", "log10_chance_that_a_colliding_molecule_reacts_before_it_leaves": {"r²SCAN+rVV10": [0.0, 0.0, 0.0, 0.0], "rev-vdW-DF2": [0.0, 0.0, 0.0, 0.0], "optB88-vdW": [0.0, 0.0, 0.0, 0.0], "spread": [0.0, 0.0, 0.0, 0.0]}, "log10_rate_per_site_per_second": {"r²SCAN+rVV10": [5.3, 5.2, 5.2, 5.1], "rev-vdW-DF2": [5.3, 5.2, 5.2, 5.1], "optB88-vdW": [5.3, 5.2, 5.2, 5.1], "spread": [0.0, 0.0, 0.0, 0.0]}}]}, "notes_on_the_results": {"doubts": ["In r²SCAN+rVV10 this slab is slightly lower with weak magnetic moments, which are probably an artefact of the functional.", "The bound molecule has a bond far longer than in the gas (H–H, by 31%), so it's only loosely called whole."]}, "run_times": ["placing of the adsorbate's starts, by geometry alone: 2 s on 4 vCPUs (Intel Xeon).", "relaxations with a learned potential, and not DFT, 2 runs (66 atoms): 1 to 12 s each on one shared H100.", "anneals by molecular dynamics, and relaxations with a learned potential, and not DFT, 2 runs (66 atoms): 38 to 44 s each on one shared H100.", "search for poses with the learned potential PET-MAD-S 1.6.0 and D3 (66 atoms): 361 s on 16 vCPUs (AMD EPYC).", "r²SCAN+rVV10 relaxation, with the learned potential PET-MAD choosing the steps, 9 runs (64 to 66 atoms): 72 to 897 s each on 16 vCPUs (AMD EPYC).", "r²SCAN+rVV10 single point, with a search for lower electronic states, 6 runs (64 to 66 atoms): 278 to 1,211 s each on 16 vCPUs (AMD EPYC).", "r²SCAN+rVV10 relaxation of a molecule in the DFT code, with the learned potential PET-MAD choosing the steps (2 atoms): 15 s on 8 vCPUs (AMD EPYC).", "r²SCAN+rVV10 single point of a molecule in the DFT code, with a search for lower electronic states (2 atoms): 15 s on 8 vCPUs (AMD EPYC).", "search for the step's paths with the learned potential PET-MAD and D3(BJ) (66 atoms): 665 s on 16 vCPUs (AMD EPYC).", "r²SCAN+rVV10 search for saddles and their ends in the DFT code, with the learned potential PET-MAD choosing the steps (66 atoms): 1,801 s on 16 vCPUs (AMD EPYC).", "rev-vdW-DF2 single point of a molecule in the DFT code, with a search for lower electronic states (2 atoms): 9 s on 8 vCPUs (AMD EPYC).", "optB88-vdW single point of a molecule in the DFT code, with a search for lower electronic states (2 atoms): 10 s on 8 vCPUs (AMD EPYC).", "RPBE single point of a molecule in the DFT code, with a search for lower electronic states (2 atoms): 5 s on 8 vCPUs (AMD EPYC).", "rev-vdW-DF2 single point, with a search for lower electronic states, 2 runs (64 to 66 atoms): 133 to 140 s each on 16 vCPUs (AMD EPYC).", "optB88-vdW single point, with a search for lower electronic states, 2 runs (64 to 66 atoms): 132 to 138 s each on 16 vCPUs (AMD EPYC).", "RPBE single point, with a search for lower electronic states, 2 runs (64 to 66 atoms): 129 to 143 s each on 16 vCPUs (AMD EPYC).", "rev-vdW-DF2 single points on 2 structures in the DFT code, with a search for lower electronic states (66 atoms): 263 s on 16 vCPUs (AMD EPYC).", "optB88-vdW single points on 2 structures in the DFT code, with a search for lower electronic states (66 atoms): 280 s on 16 vCPUs (AMD EPYC).", "RPBE single points on 2 structures in the DFT code, with a search for lower electronic states (66 atoms): 372 s on 16 vCPUs (Intel Xeon).", "r²SCAN+rVV10 force constants by finite differences in the DFT code, 2 runs (66 atoms): 843 to 1,107 s each on 16 vCPUs (AMD EPYC, Intel Xeon).", "r²SCAN+rVV10 force constants by finite differences in the DFT code (2 atoms): 29 s on 8 vCPUs (AMD EPYC)."]}